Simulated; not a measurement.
{"formula": "ThZn2", "space_group": "P6/mmm", "property": "plasma frequency and Fermi velocity", "method": {"name": "r²SCAN", "program": "The DFT code and BoltzTraP2 26.3.1", "known_error": "In our tests on 28 metals, its plasma frequencies missed the measured ones by 13% in the median and were mostly too high, most of all in the magnets Fe and FeSn, at 1.7 and 2.6 times the measured."}, "notes": ["BoltzTraP2 interpolated the bands from 270 irreducible k-points. The sums over the Fermi surface are at 300 K, without spin–orbit coupling. The plasma frequency is Drude's, unscreened. All electrons are taken to have one mean free path λ, which isn't calculated. Correlations that make electrons heavier are left out.", "The remaining notes are on the crystal's structure and ground state.", "A real form can lie above another if it is made at high pressure or temperature. DFT can also misrank two forms, as r²SCAN puts rutile above anatase, and hcp Co above bcc."], "caution": "The crystal's structure or ground state is in some doubt; see the notes after the results.", "values": {"plasma_frequency_eV": 4.6, "rms_fermi_velocity_1e5_m_per_s": 3.96, "resistivity_times_mean_free_path_1e-16_ohm_m2": 9.82, "lowest_plasma_frequency_eV": 4.31, "highest_plasma_frequency_eV": 5.12, "resistivity_times_mean_free_path_along_best_axis_1e-16_ohm_m2": 7.82, "resistivity_times_mean_free_path_along_worst_axis_1e-16_ohm_m2": 11.3}, "structure": {"cell": {"a": 4.52, "c": 3.633}, "sites": [["Th", "1a", 0, 0, 0], ["Zn", "2d", "1/3", "2/3", 0.5]], "relaxed_in": "r²SCAN", "starting_structure": "a measured one from the Crystallography Open Database"}, "ground_state": {"method": "r²SCAN", "program": "dft", "energy_above_hull_meV_per_atom": 22, "magnetic_order": "none"}, "notes_on_the_results": {"notes": ["The plasma frequency is 4.31 eV in the ab plane and 5.12 along c, with a root mean square of 4.60. On their own k-mesh, these sums have 1.11 states per eV and atom at the Fermi level.", "The resistivity times λ is 11.3 × 10⁻¹⁶ Ω m² in the ab plane and 7.82 along c, with a harmonic mean of 9.82.", "The remaining notes are on the crystal's structure and ground state.", "The crystal lies 22 meV per atom above another structure of this formula, one built by analogy with a form of ThHg₂, in space group P6_3/mmc."]}, "run_times": {"this_property": ["r²SCAN single point with band energies, 3 runs (3 atoms, 891 k-points): from 8 s (bands at 98 k-points) to 12 s (bands at 320 k-points) on 4 vCPUs (AMD EPYC), summing to 31 s.", "BoltzTraP2, band interpolation and Boltzmann transport, 2 runs (3 atoms, 4 bands): 6 s (98 irreducible k-points) and 7 s (270 irreducible k-points) on 4 vCPUs (AMD EPYC).", "Together these used 2.9 vCPU-minutes."]}}